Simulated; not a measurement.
{"formula": "Na2PdSe2", "space_group": "Cmc2_1", "property": "elastic stiffness", "method": {"name": "r²SCAN, from the stresses under strains of about 1% with the atoms relaxed, at 0 K", "program": "dft", "known_error": "In our tests of r²SCAN on semiconductors and insulators without moments, the bulk modulus was typically 6% from the measured one (167 crystals), and the shear modulus 4%, mostly too high (57)."}, "notes": ["The constants are the independent ones, in Voigt's notation, with x along a and y in the plane of a and b.", "The first three moduli are a polycrystal's, as Hill's means of Reuss's and Voigt's bounds, and they give the sound speeds and the Debye temperature. The hydrostatic bulk modulus is a single crystal's, in the limit of zero pressure. The minimum conductivity is Cahill's estimate of what vibrations alone would carry in the same solid fully disordered, at high temperature, and isn't the crystal's.", "An elastically stable crystal can still have unstable vibrations."], "structure": {"cell": {"a": 3.711, "b": 10.707, "c": 11.319}, "sites": [["Na", "4a", 0, 0.0634, 0], ["Na", "4a", 0, 0.3242, 0.2205], ["Pd", "4a", 0, 0.3648, 0.8788], ["Se", "4a", 0, 0.0468, 0.2592], ["Se", "4a", 0, 0.2225, 0.4998]], "relaxed_in": "r²SCAN", "starting_structure": "a calculated one from the Materials Project"}, "values": {"bulk_modulus_GPa": 36.2, "shear_modulus_GPa": 14.7, "young_modulus_GPa": 38.7, "poisson_ratio": 0.32, "elastically_stable": true, "elastic_constants_GPa": {"C11": 103, "C12": 22.8, "C13": 20.5, "C22": 49.3, "C23": 26.6, "C33": 46.7, "C44": 17.7, "C55": 8.0, "C66": 12.9}, "density_g_per_cm3": 4.58, "hydrostatic_bulk_modulus_GPa": 34.7, "bulk_modulus_bounds_GPa": [34.7, 37.6], "shear_modulus_bounds_GPa": [13.0, 16.3], "universal_anisotropy_index": 1.4, "bulk_over_shear_modulus": 2.47, "young_moduli_along_x_y_z_GPa": [90.4, 32.8, 31.6], "linear_compressibilities_along_x_y_z_per_TPa": [4.66, 11.1, 13.1], "longitudinal_sound_speed_km_per_s": 3.49, "transverse_sound_speed_km_per_s": 1.79, "mean_sound_speed_km_per_s": 2.0, "debye_temperature_K": 211, "minimum_lattice_thermal_conductivity_W_per_m_K": 0.49}, "ground_state": {"method": "r²SCAN", "program": "dft", "energy_above_hull_meV_per_atom": 0, "magnetic_order": "none"}, "notes_on_the_results": {"notes": ["The remaining notes are on the crystal's structure and ground state.", "An estimate puts this formula's other structure higher. It rests on a stored DFT result in the DFT code's r²SCAN+rVV10, shifted by a fit to the scale of the DFT code's r²SCAN. Only the shift depends on a structure that a learned potential relaxed.", "At its size, the gap in r²SCAN is typically 20 to 40% too narrow, by our tests, and can be under half the real one."]}, "run_times": {"this_property": ["r²SCAN relaxation in a fixed cell for the elastic constants, 6 runs (10 atoms, 80 k-points, 4 steps): 12 to 21 s each on 16 vCPUs (AMD EPYC), summing to 1.7 min.", "r²SCAN relaxation in a fixed cell for the elastic constants (10 atoms, 80 k-points, 2 steps): 22 s on 4 vCPUs (AMD EPYC).", "Together these used 29 vCPU-minutes."]}}